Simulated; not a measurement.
{"formula": "Nb4FeCo", "space_group": "I422", "property": "magnetic moments under pressure", "method": {"name": "r²SCAN, from cells of slightly less and more volume with the shape and atoms relaxed, at 0 K", "program": "dft", "known_error": "In our tests of r²SCAN on three strongly magnetic metals, the net moment's fall with pressure was within 12% of the measured one in two of them, but three times too small in YFe₂, and in 29 crystals whose d ln m/d ln V was 1 or more, another meta-GGA found no magnetic order in half, and typically differed by a factor of two in the rest."}, "notes": ["The remaining notes are on the crystal's structure and ground state.", "r²SCAN puts the magnetic metals Cr, Fe and Co too low in energy beside many of their compounds, so one that has been made can seem unstable, most of all where that element is among its competing phases.", "r²SCAN can give a metal moments that are too large, or that the real one lacks, and can choose the wrong order."], "structure": {"cell": {"a": 6.199, "c": 4.915}, "sites": [["Nb", "8j", 0.3401, 0.8401, 0.25], ["Fe", "2a", 0, 0, 0], ["Co", "2b", 0, 0, 0.5]], "relaxed_in": "r²SCAN", "starting_structure": "a calculated one from the Alexandria database"}, "values": {"log_moment_slope_with_log_volume": 3.32, "hydrostatic_bulk_modulus_GPa": 180}, "ground_state": {"method": "r²SCAN", "program": "dft", "energy_above_hull_meV_per_atom": 73, "magnetic_order": "antiferromagnetic"}, "notes_on_the_results": {"notes": ["With 2% less and more volume (steps of 0.02 in ln V), and the shape and atoms relaxed, in the same magnetic order, the pressure changes by +3.73 and −3.48 GPa, which is a bulk modulus of 180 GPa. Each 1% of volume changes a by 0.40% and c by 0.20%.", "The integral of the spin density's size, which is 0.64 μB per atom, changes by −6.85% when squeezed and by +6.41% when stretched, so d ln m/d ln V is 3.32."]}, "run_times": {"this_property": ["r²SCAN relaxation in a fixed cell, 7 runs (12 atoms, 448 k-points, spin-polarised): from 28 s (1 step) to 66 s (3 steps) on 16 vCPUs (Intel Xeon), summing to 5.7 min."]}}